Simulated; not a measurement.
{"formula": "ScCrB4", "space_group": "Pbam", "property": "orbital make-up of the electronic states", "method": {"name": "r²SCAN, with Löwdin's projections of the states", "program": "our DFT code", "known_error": "In our tests on 61 crystals, our DFT code and VASP agreed within 0.05 eV on a centre and 1 point on a share nine times in ten, but another choice of orbitals often changes a share by 10 to 60% of itself, and typically moves a centre by 0.1 eV, or by 0.3 for an early metal's d and 0.7 for a metal's p."}, "notes": ["Our DFT code projects the states on free atoms' orbitals, made orthogonal by Löwdin's method, and our own script averages over energy, so counts and shares are approximate.", "A shell's centre is the mean energy of the middle 80% of its filled states, over all its element's atoms, and its marks are the means around their 10% and 90% points. Its count includes its share of the bonds, so a formally empty shell has one too.", "Energies are from the Fermi level, and states are counted down to −17 eV. A shell may have gaps between its marks, so its centre is a mean and needn't be a level. Weight in a distant band can pull a mark far out, and the centre too.", "Densities of states are of both spins, and are converged to about 5%, except beside narrow peaks and in dips. Those at the Fermi level are averaged over about 0.1 eV, so beside a steep edge they take in its tail.", "The rest of the states lies in shells that aren't named, such as most elements' outer s, or in no orbital, as between the atoms. Most metals' empty p shells aren't projected on, so their neighbours' counts and shares take in part of that weight.", "The d shell of Sc is wide enough to take in part of the neighbours' states, so its weight in the filled states and at the Fermi level can be too high.", "The remaining notes are on the crystal's structure and ground state.", "r²SCAN can give a metal moments that are too large, or that the real one lacks, and can choose the wrong order."], "structure": {"cell": {"a": 5.806, "b": 11.205, "c": 3.312}, "sites": [["Sc", "4g", 0.1259, 0.1507, 0], ["Cr", "4g", 0.1289, 0.4166, 0], ["B", "4h", 0.0217, 0.6944, 0.5], ["B", "4h", 0.1158, 0.5487, 0.5], ["B", "4h", 0.1334, 0.9682, 0.5], ["B", "4h", 0.2111, 0.8141, 0.5]], "relaxed_in": "r²SCAN", "starting_structure": "a calculated one from the Open Quantum Materials Database"}, "values": {"filled_shells": {"Sc 3d": {"electrons_per_atom": 1.8, "centre_eV": -3.36, "lower_mark_eV": -8.6, "upper_mark_eV": -0.8}, "Cr 3d": {"electrons_per_atom": 5.0, "centre_eV": -2.74, "lower_mark_eV": -6.9, "upper_mark_eV": -0.9}, "B 2p": {"electrons_per_atom": 2.6, "centre_eV": -4.75, "lower_mark_eV": -9.7, "upper_mark_eV": -1.9}}, "states_at_the_fermi_level_per_eV_per_atom": 0.042, "mean_states_per_eV_per_atom_in_ranges_from_the_fermi_level": {"−1.5 to 0 eV": 0.29, "−0.3 to 0 eV": 0.098, "0 to 0.3 eV": 0.063, "0 to 1.5 eV": 0.29}, "shares_at_the_fermi_level_percent": {"Cr 3d": 43, "Sc 3d": 34, "B 2p": 20, "the rest": 4}, "states_at_the_fermi_level_per_eV_per_atom_of_its_element": {"Sc 3d": 0.085, "Cr 3d": 0.11, "B 2p": 0.012}}, "ground_state": {"method": "r²SCAN", "program": "our DFT code", "energy_above_hull_meV_per_atom": 0, "magnetic_order": "antiferromagnetic"}, "notes_on_the_results": {"notes": ["Within 1.5 eV of the Fermi level the density of states, per eV and atom and averaged over about 0.1 eV, is highest (0.62) at −1.45 eV. It stays above half of that from −1.83 to −0.88 eV, which reaches beyond those 1.5 eV. Within 1.5 eV of the Fermi level it is lowest (0.035) at +0.05 eV."]}, "run_times": {"this_property": ["Our DFT code, r²SCAN single point with density of states (24 atoms, 264 k-points, 1,440-point k-mesh for the density of states, spin-polarised): 3.3 min on 16 vCPUs (AMD EPYC)."]}}